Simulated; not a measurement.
{"formula": "BaSi2O5", "space_group": "Pnma", "property": "Seebeck coefficient against doping and temperature", "of": {"carriers": "electrons"}, "method": {"name": "Boltzmann equation at a constant relaxation time, on r²SCAN's bands with spin–orbit coupling", "program": "The DFT code and BoltzTraP2 26.3.1", "known_error": "In our only tests with gaps over 1 eV in r²SCAN, on three oxides and TiCoSb, whose gaps reach 2.2 eV, it fell short of all 14 measured coefficients, typically by a third. Our checks add no k-points between the lines that a note describes, so a value can occasionally be off by several times what they show, above all where many bands cross near an edge, as in a supercell."}, "notes": ["Each mass is that of one parabolic band with as many electrons and the same conductivity or Seebeck coefficient.", "The values without an axis are for grains of all orientations side by side.", "While one sign of carrier conducts, the coefficient depends on how the relaxation time changes with energy, and not on its length. The second set of values has scattering in proportion to the density of states, which in doped crystals missed measurements by more, nearly always falling short, and sometimes had the wrong sign.", "The highest power factor is sought among the dopings of 10¹⁷ to 10²¹ per cm³ that give the coefficient the carriers' own sign, and leave the Fermi level within 0.5 eV of the gap.", "Doping only moves the Fermi level in the static crystal's bands, which is crude at 10²¹ per cm³. Phonon drag and polarons are left out, and whether the crystal can be so doped or so heated isn't calculated.", "The remaining notes are on the crystal's structure and ground state.", "The gap in r²SCAN is typically 20 to 30% too narrow, by our tests."], "structure": {"cell": {"a": 13.56, "b": 7.699, "c": 4.632}, "sites": [["Ba", "4c", 0.0437, 0.25, 0.2155], ["Si", "8d", 0.1834, 0.5481, 0.6378], ["O", "4c", 0.3383, 0.25, 0.0446], ["O", "8d", 0.0865, 0.0374, 0.7618], ["O", "8d", 0.219, 0.0541, 0.3458]], "relaxed_in": "r²SCAN", "starting_structure": "a measured one from the Crystallography Open Database"}, "values": {"net_doping_per_cm3": [1e+18, 1e+19, 1e+20, 1e+21], "seebeck_coefficient_microvolt_per_K": {"300 K": [-400, -210, -66, null], "600 K": [-490, -295, -122, null], "900 K": [-543, -346, -163, null]}, "seebeck_coefficient_with_scattering_by_density_of_states_microvolt_per_K": {"300 K": [-354, -168, -42, null], "600 K": [-443, -249, -85, null], "900 K": [-494, -298, -119, null]}, "seebeck_coefficient_by_axis_microvolt_per_K": {"a": {"300 K": [-399, -210, null, null], "600 K": [-490, -295, null, null], "900 K": [-544, -348, -164, null]}, "b": {"300 K": [-399, -210, -68, null], "600 K": [-491, -295, -121, null], "900 K": [-542, -346, -161, null]}, "c": {"300 K": [-400, -210, -66, null], "600 K": [-490, -294, -121, null], "900 K": [-543, -346, -164, null]}}, "conductivity_over_relaxation_time_1e18_per_ohm_m_s": {"300 K": [0.057, 0.57, 5.5, null], "600 K": [0.056, 0.56, 5.4, null], "900 K": [0.055, 0.54, 5.3, null]}, "conductivity_over_relaxation_time_by_axis_1e18_per_ohm_m_s": {"a": {"300 K": [0.058, 0.57, 5.5, null], "600 K": [0.057, 0.56, 5.5, null], "900 K": [0.055, 0.55, 5.4, null]}, "b": {"300 K": [0.056, 0.55, 5.4, null], "600 K": [0.054, 0.54, 5.3, null], "900 K": [0.053, 0.53, 5.1, null]}, "c": {"300 K": [0.059, 0.59, 5.6, null], "600 K": [0.057, 0.57, 5.5, null], "900 K": [0.056, 0.56, 5.4, null]}}, "fermi_level_above_the_conduction_band_bottom_eV": {"300 K": [-0.05, 0.01, 0.15, null], "600 K": [-0.16, -0.04, 0.14, null], "900 K": [-0.3, -0.11, 0.12, null]}, "conductivity_mass_in_electron_masses": {"300 K": [0.49, 0.49, 0.51, null], "600 K": [0.5, 0.5, 0.52, null], "900 K": [0.52, 0.52, 0.53, null]}, "seebeck_mass_in_electron_masses": {"300 K": [0.48, 0.48, 0.48, null], "600 K": [0.49, 0.49, 0.49, null], "900 K": [0.49, 0.49, 0.49, null]}, "highest_power_factor_over_relaxation_time_1e10_W_per_m_K2_s": {"300 K": 2.9, "600 K": 8.1, "900 K": 14}, "doping_at_that_power_factor_per_cm3": {"300 K": 3e+19, "600 K": 8e+19, "900 K": 1e+20}, "seebeck_coefficient_at_that_power_factor_microvolt_per_K": {"300 K": -128, "600 K": -134, "900 K": -139}, "gap_of_these_bands_eV": 5.5}, "ground_state": {"method": "r²SCAN", "program": "dft", "energy_above_hull_meV_per_atom": 0, "magnetic_order": "none"}, "notes_on_the_results": {"notes": ["The bands have a gap of 5.50 eV, against a gap of 5.50 eV without spin–orbit coupling.", "The sums count the calculated bands' states within 1.2 eV of the band edges, with BoltzTraP2's limit on the Fermi function's argument (fd._FD_XMAX) set to 60. For the second set, our script finds the mean squared velocity at each energy in bins of 0.005 meV, on up to eight randomly shifted k-meshes.", "BoltzTraP2 interpolated the bands from 189 k-points that symmetry leaves distinct, and misses further points near the edges by about 1 meV. The crystal's lattice planes lie up to 13.6 Å apart, so each k-point near a band edge was put on a line of 12 across the zone, at right angles to those planes. As a check, the sums were repeated with lines of half as many, and with a Fourier series that is smoother from one line to the next, each time with other random shifts. That changes the given tables of Seebeck coefficients and conductivities by 5% or less, with a coefficient's size taken as at least 86 μV/K and at most 500. Any that it changes by over 5%, or doesn't give, is null, as is an axis's coefficient wherever its conductivity is. So is any mass or power factor that rests on one, or itself changes by over 10%, or whose best doping isn't settled.", "A Seebeck coefficient is also null where the Fermi level would lie over 0.5 eV beyond the gap, which wasn't calculated."]}, "run_times": {"this_property": ["r²SCAN+SOC single point with band energies, 4 runs (32 atoms, 24 k-points): from 23 s (bands at 5 k-points) to 1.8 min (bands at 132 k-points) on 16 vCPUs, summing to 4.1 min.", "BoltzTraP2, band interpolation and Boltzmann transport, 3 runs (32 atoms, 20 bands): from 14 s (189 irreducible k-points) to 17 s (117 irreducible k-points) on 4 vCPUs (AMD EPYC), summing to 45 s.", "Together these used 69 vCPU-minutes."]}}